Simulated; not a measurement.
{"fragment": "CHOH", "formula": "CH2O", "face": "PtSi(011)", "about": "Part of a network of reactions for the thermal atomic layer deposition of PtSi on itself. The slab was cut from the crystal at rev-vdW-DF2's lattice (a = 5.657, b = 3.626, c = 5.967 Å), and is 8.2 Å thick, with its lowest 50% of atoms held and Si outermost. In rev-vdW-DF2 it had the lowest surface energy of 37 endings of 9 low-index faces that aren't polar, each in its smallest cell, at chemical potentials midway between those of the film's equilibria with its two neighbouring solids. In rev-vdW-DF2's tests of this slab with Cl, CO and an adatom, a finer k-mesh than the energies' moved an energy of adsorption by up to 0.02 eV (1.4%), and more held layers by 0.11 eV (9.7%), where the percentages are of those energies' mean size.", "method": "Plane-wave PAW DFT. rev-vdW-DF2 made the structures and vibrations, from starts that learned potentials proposed, and r²SCAN+rVV10, optB88-vdW and RPBE are single points on those structures. optB88-vdW is close kin to rev-vdW-DF2, so their agreement shows little, and RPBE has no dispersion, so it binds large fragments too weakly. A star marks what is adsorbed. Each fragment is alone in its cell on a clean face, where a film that grows is crowded and rough. Energies are electronic, with no zero-point energy unless they say so. The slab is Pt48Si48, with its lowest 48 atoms held, in a cell of 1.58 nm² by 25 Å, with a dipole correction. Its k-mesh is 2×2 shifted for structures and 2×2 shifted for energies, which are extrapolated from a Gaussian smearing of 0.2 eV. Each energy had a search for lower electronic states. rev-vdW-DF2's also tested for a magnet, and the other methods have spin only where it found one. Free molecules and solids were relaxed in rev-vdW-DF2 too, in cells and meshes of their own, and each method has one cutoff for them and the slab. Atoms count as bonded within 1.22 times the sum of their covalent radii plus 0.1 Å, and hollows of different stacking aren't told apart. Wavenumbers are with the slab held still, so by the reduced mass the stretch of a bond to one of its atoms is too low, by up to about half where that atom is much the lighter.", "search": "The learned potential PET-MAD relaxed 40 starts, which were made by docking it at random sites. It then tried 16 changes to the lowest. Another learned potential relaxed 96 more starts. DFT relaxed 5 of the proposed structures.", "known_errors": ["Against 9 binding energies of H, O and small molecules on Ru, Rh and Ir, derived from measurements, the mean absolute error was 0.33 eV (29% of the mean size) in rev-vdW-DF2, 0.49 (43%) in r²SCAN+rVV10, 0.33 (29%) in optB88-vdW and 0.29 (25%) in RPBE. In rev-vdW-DF2, all of them were too strong. RPBE's error is mostly that of NH₃ and two alkanes, which it binds too weakly or not at all. In rev-vdW-DF2, 7 differences between them of over 0.2 eV (0.61 on average) were 25% off, and 100% had the right sign. So rev-vdW-DF2 missed our pass mark (0.2 eV and 25%, with differences under 50% off and 85% right in sign). Trends between faces are barely tested. No measured case had a halogen, a precursor or a large ligand, or was on Mo or a compound.", "A random 75 early fragments were searched again, about three times as hard and from another seed. In rev-vdW-DF2 that found a state over 0.1 eV lower (3% of a mean formation energy) in 6 of them, by at most 0.8 eV. The larger ones among them had had about 50 to 65 starts on PET-MAD, where later ones have 112."], "formation_energy_eV": {"reaction": "CH4(g) + H2O(g) → CHOH* + 2 H2(g)", "rev-vdW-DF2": 1.54, "r²SCAN+rVV10": 1.6, "optB88-vdW": 1.52, "RPBE": 2.1, "range": "0.58 eV, 34% of their mean size (0.08 eV without RPBE)", "signs": "agree"}, "in_rev-vdW-DF2": {"bonded": "C to 1 Si", "bonds_to_the_slab_Å": {"C1–Si(s)": [1.83]}, "own_bonds_Å": {"C1–H2": 1.1, "C1–O3": 1.33, "O3–H4": 0.99}, "bader_charge_e": -0.5, "bader_charges_e": {"C1": -0.08, "H2": 0.08, "O3": -1.06, "H4": 0.56}, "work_function_eV": {"clean": 5.07, "with_it": 4.93}, "largest_move_of_a_slab_atom_Å": 0.12, "poses_and_their_eV_above_it_on_the_structures_mesh": [["C to 1 Si", 0.0], ["C to 1 Si", 0.02], ["C to 1 Pt and 1 Si", 0.25]], "structure_Å": "C1 0.00 0.00 1.46; H2 -0.73 -0.49 2.11; O3 1.22 -0.02 1.98; H4 1.86 0.40 1.35; Si(s) -0.47 0.81 -0.12"}, "run_times": ["a search for a fragment's poses with the learned potential PET-MAD (100 atoms): 201 s on 16 vCPUs (AMD EPYC).", "relaxations with a learned potential, and not DFT (100 atoms): 13 s on one shared H100.", "rev-vdW-DF2 relaxation of a slab, 6 runs (96 to 100 atoms): 43 to 555 s each on 16 vCPUs (AMD EPYC, Intel Xeon).", "rev-vdW-DF2 single point on a slab, with a search for lower electronic states, 3 runs (96 to 100 atoms): 25 to 389 s each on 16 vCPUs (AMD EPYC).", "r²SCAN+rVV10 single point on a slab, with a search for lower electronic states, 2 runs (96 to 100 atoms): 137 to 152 s each on 16 vCPUs (AMD EPYC).", "optB88-vdW single point on a slab, with a search for lower electronic states, 2 runs (96 to 100 atoms): 42 to 70 s each on 16 vCPUs (AMD EPYC).", "RPBE single point on a slab, with a search for lower electronic states, 2 runs (96 to 100 atoms): 25 to 153 s each on 16 vCPUs (AMD EPYC, Intel Xeon).", "rev-vdW-DF2 force constants of an adsorbate by finite differences in the DFT code (100 atoms): 644 s on 16 vCPUs (Intel Xeon)."]}